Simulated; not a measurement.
{"formula": "Ir4PtAl5", "space_group": "P4/mmm", "property": "Mössbauer parameters", "of": {"nucleus": "193Ir"}, "method": {"name": "r²SCAN", "program": "dft", "known_error": "These runs use's own PAW data, which differ from the ground state's."}, "notes": ["Spin–orbit coupling is left out, which can move the gradients at and beside Ir and Pt. In our tests it moved some heavy elements' by next to nothing, and Bi's in Bi₂Se₃ by over half."], "values": {"sites": {"Ir1": {"isomer_shift_mm_per_s": -0.31, "quadrupole_splitting_mm_per_s": 1.46, "Vzz_1e21_V_per_m2": 9.44, "asymmetry": 0, "Vzz_axis": "along c"}, "Ir2": {"isomer_shift_mm_per_s": -0.37, "quadrupole_splitting_mm_per_s": 1.64, "Vzz_1e21_V_per_m2": 10.6, "asymmetry": 0, "Vzz_axis": "along c"}}, "mean_isomer_shift_mm_per_s": -0.34}, "structure": {"cell": {"a": 2.937, "c": 15.818}, "sites": [["Ir", "2g", 0, 0, 0.2076], ["Ir", "2g", 0, 0, 0.4034], ["Pt", "1a", 0, 0, 0], ["Al", "1d", 0.5, 0.5, 0.5], ["Al", "2h", 0.5, 0.5, 0.1077], ["Al", "2h", 0.5, 0.5, 0.305]], "relaxed_in": "r²SCAN", "starting_structure": "a calculated one from the Alexandria database"}, "ground_state": {"method": "r²SCAN", "program": "dft", "energy_above_hull_meV_per_atom": 31, "magnetic_order": "none"}, "notes_on_the_results": {"notes": ["The parameters are for atoms at rest. Velocities are for the γ ray of 73 keV. The splitting has the sign of eQVzz, for the ground level's tabulated quadrupole moment Q of +751 mb (Stone, IAEA, INDC(NDS)-0833, 2021). A site's number counts its element's sites in the structure's order.", "By Löwdin's projections in the DFT code, Ir1's d orbitals hold 8.20 electrons, and dxy + dx²−y² − (dxz + dyz)/2 − dz² is −0.10, with z along the axis of Vzz; Ir2's d orbitals hold 8.20 electrons, and dxy + dx²−y² − (dxz + dyz)/2 − dz² is −0.02, with z along the axis of Vzz. These counts move charge from anions to cations, so they compare only between sites with like neighbours, and to about 0.03 electron. A positive imbalance makes Vzz more positive, but uneven p orbitals, which aren't counted, often outweigh it.", "The isomer shift is against Ir metal, from the density at the nucleus by a straight line that is fitted to the measured shifts of 7 sites. So few sites make the known error itself unsure, and five of them are complex ions, which we calculated in salts of our own choice."]}, "run_times": {"this_property": ["r²SCAN single point with electric field gradients (10 atoms, 2,904 k-points): 2.1 min on 4 vCPUs (Intel Xeon).", "r²SCAN single point with electric field gradients on a coarser k-mesh as a check (10 atoms, 1,350 k-points): 39 s on 4 vCPUs (Intel Xeon).", "r²SCAN single point (10 atoms, 676 k-points): 17 s on 4 vCPUs (AMD EPYC).", "Together these used 12 vCPU-minutes."]}}